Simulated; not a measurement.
{"formula": "Mg2GeSe4", "space_group": "I-42m", "property": "relaxed structure and formation energy", "method": {"name": "r²SCAN+rVV10", "program": "dft"}, "notes": ["A learned potential took the relaxation's first steps, and DFT finished it. No distortion of lower symmetry was looked for, except any that an order of spins or orbitals brings, so the crystal may be unstable against one.", "The hull is built from a list of measured and predicted phases of these elements, in the same method. Most of those were relaxed by a learned potential and then loosely by DFT, which in a few left the potential's cell as it was.", "The formation energy is relative to hcp Mg, diamond Ge and trigonal Se.", "The gap in r²SCAN+rVV10 is typically 20 to 30% too narrow, by our tests."], "structure": {"cell": {"a": 6.124, "c": 10.111}, "sites": [["Mg", "4d", 0, 0.5, 0.25], ["Ge", "2a", 0, 0, 0], ["Se", "8i", 0.2382, 0.2382, 0.113]], "relaxed_in": "r²SCAN+rVV10", "before_relaxation": {"source": "a calculated one from the Alexandria database", "space_group": "I-42m", "cell": {"a": 6.196, "c": 10.356}, "sites": [["Mg", "4d", 0, 0.5, 0.25], ["Ge", "2a", 0, 0, 0], ["Se", "8i", 0.2374, 0.2374, 0.114]]}}, "values": {"formation_energy_eV_per_atom": -0.934, "energy_above_hull_meV_per_atom": 58, "cohesive_energy_eV_per_atom": 3.58, "band_gap_eV": 2.39, "gap_is_direct": false, "least_direct_gap_eV": 2.67, "density_g_per_cm3": 3.83, "volume_Å3_per_atom": 27.09, "magnetic_order": "none", "dimensions_of_bonding": 3, "is_polar": false, "nearest_neighbours_Å": {"Ge–Se": 2.36, "Mg–Se": 2.57}, "neighbours": {"Mg": "4 Se at 2.57 Å [MgSe₄ tetrahedron, angles 107 to 115°]", "Ge": "4 Se at 2.36 Å [GeSe₄ tetrahedron, angles 104 to 122°]", "Se": "1 Ge at 2.36 Å and 2 Mg at 2.57 Å"}, "shortest_distances_of_other_pairs_Å": {"Mg–Ge": 3.97}, "lowest_mixture_of_other_formulas": [{"formula": "MgSe", "space_group": "Fm-3m", "share_of_atoms": 0.571, "formation_energy_eV_per_atom": -1.473, "structure_is_from": "the Materials Project"}, {"formula": "GeSe2", "space_group": "I-42d", "share_of_atoms": 0.429, "formation_energy_eV_per_atom": -0.301, "structure_is_from": "the Materials Project"}], "energy_above_that_mixture_meV_per_atom": 37}, "measured": ["Measured on Mg2GeSe4 (orthorhombic, Pnma): band gap 2.02 eV (single crystal)."], "notes_on_the_results": {"notes": ["Through its 4 Se, Mg shares corners with 4 Mg (Mg–Se–Mg 115°) and 4 Ge. Through its 4 Se, Ge shares corners with 8 Mg.", "The crystal lies 58 meV per atom above another structure of this formula, one from the Materials Project in space group Pnma. That structure has a formation energy of −0.992 eV per atom and 23.7 Å³ per atom, and is listed with 28 atoms in its primitive cell. On its own mesh of k-points, that structure's gap is 1.8 eV in r²SCAN+rVV10. The Materials Project or the COD lists a sample in that space group.", "The relaxed crystal is itself among the listed phases, one built by analogy.", "No moments survive from a start with parallel spins.", "The band gap is indirect, from a point near k = (0.5, 0, 0) to the zone-boundary point k = (0, 0, 1). The least direct gap lies at the zone-boundary point k = (0.5, 0.5, 0). Here k is in the reciprocal axes of the conventional cell."], "on_the_method": {"known_error": "On compounds with a large volume per atom in our tests, it missed measured formation enthalpies by 0.06 eV per atom and volumes by 1.7% on average. Its competing phases and elements may have used any of our builds. Put on one zero, their energies agreed within 0.13 meV per atom in nine of ten, but about one magnetic run in fifty ended in another state."}}, "run_times": {"relaxation_and_ground_state": ["The learned potential PET-MAD, first guess at the structure, which DFT may not use (7 atoms): 10 s on 4 vCPUs (AMD EPYC).", "r²SCAN+rVV10 single point, 2 runs (7 atoms): 9 s (75 k-points, spin-polarised) and 10 s (200 k-points) on 4 vCPUs (AMD EPYC).", "r²SCAN+rVV10 relaxation (7 atoms, 75 k-points, 5 steps): 13 s on 4 vCPUs (AMD EPYC).", "r²SCAN+rVV10 single point with band energies, 2 runs (7 atoms, 75 k-points): 9 s (bands at 19 k-points) and 11 s (bands at 34 k-points) on 4 vCPUs (AMD EPYC).", "Together these used 4.1 vCPU-minutes."]}}